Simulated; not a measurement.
{"film": "Ni", "face": "Ni(111)", "precursor": "Ni(EtCp)2", "co_reactants": ["(CH3)3CNH2"], "abbreviations": {"EtCpH": "1-ethylcyclopentadiene, C7H10", "EtCp": "ethylcyclopentadienyl, C7H9"}, "about": "A calculated cycle of thermal atomic layer deposition (ALD), in growth on one face of the film itself, so it says nothing of nucleation on another material. Its values are calculated, and use a measurement only where they say so. The precursor and the process may never have been tried, and volatility wasn't calculated. * marks an adsorbed species, (g) a gas and (s) a solid. Formulas show which atoms are joined, and no multiple bonds.", "caveat": "In rev-vdW-DF2's tests of this slab with Cl, CO and an adatom, a finer k-mesh than the energies' moved an energy of adsorption by up to 0.01 eV (0.8%), a wider cell (where the site was the same) by 0.007 eV (0.4%), and more held layers by 0.01 eV (0.6%), where the percentages are of those energies' mean size. r²SCAN+rVV10 makes the clean slab a stronger magnet than rev-vdW-DF2 does (0.81 μB an atom against 0.65), and can stand apart on it: counted from CH₄ and H₂, it puts a C atom 0.48 eV higher, against at most 0.13 on the pure metals without spin.", "series": ["Thermal ALD on Ni(111) with (CH3)3CNH2, in which the metal's precursor changes", "Thermal ALD on Ni(111) from Ni(EtCp)2, in which the co-reactant changes", "Thermal ALD from Ni(EtCp)2 and (CH3)3CNH2, in which the film or its face changes"], "conditions": "Ni(EtCp)2 at 10 Pa for 2 s, then (CH3)3CNH2 at 100 Pa for 10 s, each followed by 5 s in vacuum.", "method": {"slab": "The slab was cut from the crystal at rev-vdW-DF2's lattice (a = 3.497 Å), and is 6.1 Å thick, with its lowest 50% of atoms held. It's a magnet in rev-vdW-DF2, with up to 0.7 μB on an atom, and the learned potentials that proposed its structures take no spin.", "dft": "Plane-wave PAW DFT in our DFT code. Each adsorbed fragment and each step was calculated alone on a slab about 11 to 14 Å wide. Learned potentials proposed poses and paths, and rev-vdW-DF2 gave the structures and the adsorbates' harmonic vibrations. r²SCAN+rVV10, optB88-vdW and RPBE are single points on those. optB88-vdW is close kin to rev-vdW-DF2, so their agreement shows little. RPBE has no dispersion, and can leave a molecule unbound on those structures, which acts as a false barrier to its landing, so its kinetics means little for bulky precursors.", "network": "The steps were listed by rule: the loss of each ligand, the scissions of small fragments, chosen transfers of H and of ligands, and the ways to volatile products. A step outside that list may be faster. A metal complex or silane that any of our cycles doses is taken only in the pose in which it lands, even where a step makes it on the face. Some have a form that is lower by 0.2 to about 2 eV, so such a step can be far too slow. A larger ligand breaks down only by the one or two routes that a rough search with the learned potential PET-MAD found easiest, and takes H in one order. That choice matters: for one Ru precursor, adding other cycles' carbon fragments cut the growth 7 to 600 times, and the precursor's own deposition thousands of times.", "rates": "Harmonic transition-state theory, on the adsorbates' own modes less a saddle's lowest, with those under 50 cm⁻¹ raised to that, and ideal gases with their full entropy. There's no tunnelling, and equivalent paths count once. Diffusion and a molecule's landing in its adsorbed state are assumed to have no barrier. An atom joins or leaves a solid, with no barrier, as a bare adatom. On a flat face a lone one usually lies well above the solid, so the last ligand may leave more easily at a real step or island. A metal atom can also do so with one of the face's O, as at a kink, and in a further run with one halogen. Either can give etching, which may or may not be real. Where DFT's layers of a compound film's own elements, or of Al or Zn, gather into islands, atoms also pass straight between those and the solids, which can speed etching as well as growth, though a step's values are a lone adatom's. Other atoms first have to leave theirs.", "simulation": "Our own mean-field rate equations, with 15 sites a nm² and nothing fitted to measurements, ran from the clean face for up to 100 cycles. Residues can go on building up for thousands, so even a growth that isn't marked as still changing may later fall, or stop. By-products never return, one with a metal, Si or B but no C or H leaves no faster than its vapour pressure in that functional allows (where it isn't also a reactant, and the calculated solids and 100 Pa of O2 can make it up; RPBE's is often many powers of ten above the others', and can give false etching), and the face keeps its structure. In a cycle, residues stay on top and block the face, and a solid that their chemical potentials favour is only noted. The precursor was also run by itself, on the steps that all its cycles on this face share, and once more with its metal's carbides, nitrides, oxides and phosphides free to grow and one atomic layer of the film within reach. Any carbon of its own can also become graphite, with no barrier, in a third such run, and in no other. In those three its own O, and its N except on a nitride, are crowded as its other fragments are. No other solid has a surface of its own, so the model can miss the growth of an oxide that ends a real window. The cycles ended sooner only where they repeated exactly, or were very slow to integrate. Any others are marked as still changing if their deposit varied by over 5% plus 0.005 atoms a nm² in the last 30, unless they swing. A swing's mean can depend on the time steps. Bare foreign adatoms that are under 1e-20 a site name no solid, unless the face also holds islands of them, or bare carbon chains.", "crowding": "A fragment's binding weakens as in DFT's layers of it, or of one with the same two or more atoms other than H, and steeply beyond the densest, which a small cell can make too sharp for a large ligand. Any other, and NH3, is raised by the layer's spreading pressure times its van der Waals footprint, and if it's volatile by at most its binding. Any attraction in DFT's layers is left out, unless single atoms gather into islands. A gas with a calculated vapour pressure counts as volatile above 1e-4 Pa, a sharp switch that can itself start or stop the growth. Only this cycle's own layers lend their curves, so another cycle on this face may crowd the same fragment differently. A molecule that may lie on top of the layer takes almost no room, so one that evaporates slowly can pile up past a layer. A metal complex's saddle is raised as its reactants are, and any other by the mean of its two sides. There are no hydrogen bonds between unlike species, so NH3 and H2O are hindered too much. In 5678 of our rev-vdW-DF2 calculations of a fragment or a saddle in a layer of another, made after this rule was chosen, the mean rise was 0.52 eV, and 0.80 eV by this rule, whose mean error was 0.50 eV (77% of the rises' mean size). 40% of those layers were of O, CO, Cl or F, and 75% on pure metals. A full layer can jam, since a step's products need their whole size in it, which can give a false lack of growth. Growth can be very sensitive to those sizes: making one residue 7% smaller cut one cycle's a hundredfold, and giving fragments that differ only in H their own sizes, in place of one, moved some onsets by over 200 K, in several functionals alike. The model also assumes that H crowds only H, that bare metal atoms crowd only each other, that a co-reactant's own O, N, halogen, Si, B, Al or Zn species crowd only each other (but for O beside a halide or oxide precursor), and that all the rest crowd each other. In DFT's layers those groups do crowd each other. The assumption stands in for a real layer's defects and for reactions on top of it, so the groups' amounts can add up to more than a real face holds. One further run has a single group. Where a layer was calculated in two cells, and its lone fragment binds more strongly in the wider one than in the narrower, that gain is left out, as is any smaller repulsion."}, "checks_against_measurements": ["This model missed our pass mark against published processes (70% of each outcome right, and temperatures within 50 K, better than guessing their median and 75% in order). So did an earlier version, whose cases guided its changes. It ran at its own doses, on flat faces, and is fitted to no case, but wasn't built blind to any. Growth counted, self-limited or not, at any temperature that the paper tried, unless one foreign solid stayed favoured. The figures are rev-vdW-DF2's. Its new cases are too few for a pass. Of 6 processes that grew the metal, it grew it in 3, but all of those are just old cases with one more dose. In 6 that grew an oxide or a nitride, it grew no metal, but nothing else either. For 7 precursors, its temperatures of decomposition were a mean 219 K from the published ones (42% of the absolute temperature; +162 K with its sign), or 120 K (23%; +40 K) if their carbon can become graphite, against 85 K for guessing their median. Many of the published ones are only upper bounds, and one is disputed. On the old cases, which are no test of the changes, it grew the metal in 19 of the 24 that did (RPBE in 4, and rev-vdW-DF2 in 2 if every adsorbate crowds every other), and wrongly in 3 of the 11 that didn't. It was off by 78 K (16%; +58 K) in 18 lowest reported temperatures of growth, against 47 K for guessing, and by 267 K (50%; +255 K) in 8 of decomposition, or 126 K (24%; +37 K) with graphite, against 86 K. Temperatures outside 50 to 650 °C count as those ends, and without graphite 9 of the 15 precursors didn't decompose below 650 °C. Most of the processes that grew the metal burn the ligands of Ru, Rh or Ir, and none confirms the model's growth from a chloride, or of a silicide or an aluminide.", "The model also missed our pass mark on published processes for Co, Cu, Ni, Pt, W and four nitrides, with no silicide or aluminide among them. They were listed beforehand, but the model was then changed after runs on closely related cycles, and a few weren't calculated. In rev-vdW-DF2 it grew the metal in 13 of 15 that did (7 if every adsorbate crowds every other, and 4 in RPBE), though two of those were only a Cu precursor's own decomposition. The count stayed at 13 until more of nitrogen's steps were added, which made it 14, but that came after these results had been seen, so the gain is no test. It grew the metal in just 2 of 12 more that had been set aside as poorer tests. It grew a conducting nitride in 2 of 10 that did, and only from 450 °C. Of 28 that gave an oxide, another nitride or nothing, it wrongly grew the conductor in 11 (4 with that crowding), and nothing in 14. With O₂ or O₃ as the only co-reactant, all 12 processes of Co, Cu, Ni and W really gave oxides, but it gave the metal in 7. It was off by a mean 122 K (23% of the absolute temperature; +89 K with its sign) in 11 lowest reported temperatures of growth, most of all on the nitrides, against 79 K for guessing their median. In 11 temperatures of decomposition, many only bounds and none on Cu or Ni, it was off by 264 K (51%; +264 K), or 135 K (26%; +84 K) with graphite, against 66 K. Those figures count as 650 °C the 2 that didn't grow below that, and the 7 that didn't decompose (1 with graphite).", "Against the tabulated enthalpies of 26 whole reactions of 12 precursors (halides, carbonyls and RuO₄), for each molecule of precursor, the mean absolute error was 1.57 eV (47% of the mean size) in rev-vdW-DF2, 1.59 (47%) in r²SCAN+rVV10, 1.94 (57%) in optB88-vdW and 1.76 (52%) in RPBE. Every one was too far uphill in every method, so the methods' spread doesn't show this error. VASP repeated three of them in all but RPBE, and was a further 0.05 to 0.36 eV uphill (2% to 13% of the error). In rev-vdW-DF2, 93 differences between them of over 0.3 eV (5.1 on average) were 15% off, and 95% had the right sign. So rev-vdW-DF2 missed our pass mark (0.5 eV and 15%). For 3 that burn two precursors' ligands, the mean absolute error was 5.53 eV (8.9% of the mean size) in rev-vdW-DF2, 4.46 (7.1%) in r²SCAN+rVV10, 5.67 (9.1%) in optB88-vdW and 4.88 (7.8%) in RPBE. So rev-vdW-DF2 missed our pass mark (the same).", "Against 15 barriers of small molecules on Ru, Rh, Ir and NiAl, derived from measurements (three are those of functionals that match molecular beams, one of them RPBE), the mean absolute error was 0.41 eV (46% of the mean size) in rev-vdW-DF2, 0.50 (55%) in r²SCAN+rVV10, 0.35 (39%) in optB88-vdW and 0.16 (18%) in RPBE. On average rev-vdW-DF2 put the 7 from the gas 0.56 eV (77%) too low, the 5 splittings on the surface 0.29 eV (31%) too low and the 3 recombinations 0.28 eV (22%) too high. In rev-vdW-DF2, 29 differences between them of over 0.2 eV (0.87 on average) were 58% off, and 86% had the right sign. So rev-vdW-DF2 missed our pass mark (0.2 eV and 25%, with differences under 50% off and 85% right in sign). RPBE met it. Trends between faces are barely tested. No measured case had a halogen, a precursor or a large ligand, or was on Mo or a silicide.", "Against 9 binding energies of H, O and small molecules on Ru, Rh and Ir, derived from measurements, the mean absolute error was 0.33 eV (29% of the mean size) in rev-vdW-DF2, 0.49 (43%) in r²SCAN+rVV10, 0.33 (29%) in optB88-vdW and 0.29 (25%) in RPBE. In rev-vdW-DF2, all of them were too strong. RPBE's error is mostly that of NH₃ and two alkanes, which it binds too weakly or not at all. In rev-vdW-DF2, 7 differences between them of over 0.2 eV (0.61 on average) were 25% off, and 100% had the right sign. So rev-vdW-DF2 missed our pass mark (0.2 eV and 25%, with differences under 50% off and 85% right in sign). Trends between faces are barely tested. No measured case had a halogen, a precursor or a large ligand, or was on Mo or a compound."], "this_network": {"fragments": 88, "steps": {"with a saddle": 128, "with an estimated top": 3}, "layers": 12}, "how_steps_are_given": "Each functional's list is the reaction energy and the barrier (electronic, in eV), and log10 of the rate constant per second at 200, 300 and 400 °C. All are for the bare face, and count from reactants that lie apart, so crowding changes them. A rate is the constant times each reactant's coverage, and a landing's is for one site at its dose's pressure. The bonds and the prefactor are rev-vdW-DF2's, and the prefactor goes with the electronic barrier at 300 °C. The lists of fastest steps rank only scissions, chosen transfers and desorption, and not additions or most other reverse steps, which may be faster.", "cycle": {"simulation": "rev-vdW-DF2's at 400 °C", "outcome": "no growth of Ni, with solid C favoured", "route": "A closed route for one unit of film, which doesn't run at any useful rate. It's pieced together from the commonest steps in any of that simulation's cycles, with a preference for taking up a co-reactant and for ordinary by-products.", "net": {"reaction": "Ni(EtCp)2(g) + 5/2 (CH3)3CNH2(g) → Ni(s) + 43/4 C2H4(g) + 5/2 HCN(g)", "electronic energy, and free energy at 200, 300 and 400 °C with each gas at 1 bar, in eV": {"rev-vdW-DF2": [11.72, 3.14, 1.57, 0.01], "r²SCAN+rVV10": [13.14, 4.56, 2.99, 1.43], "optB88-vdW": [11.08, 2.5, 0.93, -0.63], "RPBE": [8.76, 0.18, -1.4, -2.95]}, "agreement": "The functionals disagree on the sign at 300 °C, where they differ by up to 4.39 eV, or 255% of its mean size.", "by_other_methods": {"about": "Enthalpy at 298 K, partly from measurement. The gases and the solid's free atoms are in each method, in Gaussians, with rev-vdW-DF2's vibrations. The atoms condense by their elements' measured enthalpies of sublimation (CRC Handbook, 2000), and a compound forms from its elements in rev-vdW-DF2. It has no spin–orbit coupling, whose lowering of a heavy atom would put deposition further downhill. No rate or simulation uses it. Against the tabulated enthalpies of 12 reductions of gaseous halides and oxides by H₂, the mean absolute error was 0.46 eV (20% of the mean size) in ωB97M-V, 0.55 (23%) in ωB97M(2) and 0.35 (15%) in CCSD(T). So ωB97M-V missed our pass mark (0.5 eV and 15%). On the 26 reactions by which the slabs' methods were checked, the mean absolute error was 0.72 eV (21% of the mean size) in ωB97M-V, 0.85 (25%) in ωB97M(2) and 0.32 (9.4%) in CCSD(T). On the 3 that burn ligands, the mean absolute error was 1.68 eV (2.7% of the mean size) in ωB97M-V, 1.68 (2.7%) in ωB97M(2) and 0.32 (2.1%) in CCSD(T) (on the 1 that gave a value). No scored case had Rh or Ir. The double hybrid ωB97M(2) can break down on Ni and Co complexes: it gives 4.0 eV for Ni(CO)4 → Ni + 4 CO, over twice CCSD(T)'s 1.9. No scored case had Co.", "enthalpy_at_25_°C_eV": {"ωB97M-V": 10.56, "ωB97M(2)": 11.5}}}, "doses": [{"dose": "Ni(EtCp)2", "sum": "Ni(EtCp)2(g) + 22 CCHCHCHC* → Ni(s) + 41/2 CCHCCHC* + 43/4 C2H4(g)", "steps": [{"step": "Ni(EtCp)2(g) → Ni(EtCp)2*", "rev-vdW-DF2": [-2.01, 0.0, 3.7, 3.7, 3.6], "r²SCAN+rVV10": [-1.93, 0.0, 3.7, 3.7, 3.6], "optB88-vdW": [-2.01, 0.0, 3.7, 3.7, 3.6], "RPBE": [0.13, 0.13, -4.0, -3.6, -3.4]}, {"step": "Ni(EtCp)2* → Ni(cyclo[C(CHCH3)CHCHCHCH])(EtCp)* + H*", "rev-vdW-DF2": [-1.76, 0.45, 9.6, 10.2, 10.7], "r²SCAN+rVV10": [-1.85, 0.47, 9.5, 10.1, 10.6], "optB88-vdW": [-1.5, 0.59, 8.2, 9.1, 9.7], "RPBE": [-0.08, 0.79, 6.1, 7.3, 8.2], "bonds_at_the_saddle": "C–H 1.46 Å", "log10_prefactor": 14.2}, {"step": "Ni(cyclo[C(CHCH3)CHCHCHCH])(EtCp)* → Ni(EtCp)* + cyclo[C(CHCH3)CHCHCHCH]*", "rev-vdW-DF2": [-0.31, 8.8, 9.6, 10.2], "r²SCAN+rVV10": [-0.16, 0.47, 7.8, 8.8, 9.5], "optB88-vdW": [-0.51, 0.21, 10.7, 11.1, 11.5], "RPBE": [-1.31, 0.09, 11.9, 12.1, 12.3], "bonds_at_the_saddle": "Ni–C 2.59 Å", "log10_prefactor": 13.0}, {"step": "Ni(EtCp)* → Ni* + (EtCp)*", "note": "Its top is the highest of several saddles.", "rev-vdW-DF2": [0.25, 0.63, 6.3, 7.3, 8.1], "r²SCAN+rVV10": [0.35, 0.67, 5.9, 6.9, 7.7], "optB88-vdW": [0.36, 0.71, 5.4, 6.6, 7.4], "RPBE": [0.85, 1.39, -1.8, 0.6, 2.4], "bonds_at_the_saddle": "Ni–C 2.78 Å", "log10_prefactor": 12.9}, {"step": "(EtCp)* → cyclo[C(CHCH3)CHCHCHCH]* + H*", "rev-vdW-DF2": [-0.3, 0.35, 10.4, 10.8, 11.1], "r²SCAN+rVV10": [-0.27, 0.36, 10.3, 10.7, 11.0], "optB88-vdW": [-0.25, 0.43, 9.5, 10.1, 10.5], "RPBE": [0.04, 0.65, 7.2, 8.2, 8.8], "bonds_at_the_saddle": "C–H 1.45 Å", "log10_prefactor": 13.9}, {"step": "cyclo[C(CHCH3)CHCHCHCH]* → cyclo[C(CHCH2)CHCHCHCH]* + H*", "times": "2", "rev-vdW-DF2": [-0.19, 0.54, 8.6, 9.3, 9.9], "r²SCAN+rVV10": [0.45, 9.5, 10.1, 10.6], "optB88-vdW": [-0.06, 0.68, 7.0, 8.1, 8.8], "RPBE": [0.11, 0.76, 6.2, 7.4, 8.2], "bonds_at_the_saddle": "C–H 1.42 Å", "log10_prefactor": 14.1}, {"step": "cyclo[C(CHCH2)CHCHCHCH]* → cyclo[C(CHCH)CHCHCHCH]* + H*", "times": "2", "rev-vdW-DF2": [-0.01, 0.61, 7.6, 8.6, 9.3], "r²SCAN+rVV10": [-0.03, 0.65, 7.2, 8.2, 8.9], "optB88-vdW": [0.05, 0.68, 6.9, 8.0, 8.7], "RPBE": [0.09, 0.71, 6.6, 7.7, 8.5], "bonds_at_the_saddle": "C–H 1.73 Å", "log10_prefactor": 14.0}, {"step": "cyclo[C(CHCH)CHCHCHCH]* → cyclo[C(CHC)CHCHCHCH]* + H*", "times": "2", "rev-vdW-DF2": [-0.04, 0.58, 8.1, 9.0, 9.6], "r²SCAN+rVV10": [0.05, 0.62, 7.6, 8.6, 9.3], "optB88-vdW": [-0.01, 0.61, 7.7, 8.7, 9.4], "RPBE": [0.02, 0.64, 7.4, 8.4, 9.2], "bonds_at_the_saddle": "C–H 1.77 Å", "log10_prefactor": 14.1}, {"step": "cyclo[C(CHC)CHCHCHCH]* → CHCHCHCHCCHC*", "times": "2", "rev-vdW-DF2": [0.61, 0.86, 4.5, 6.0, 7.1], "r²SCAN+rVV10": [0.55, 0.95, 3.5, 5.2, 6.4], "optB88-vdW": [0.67, 0.94, 3.7, 5.4, 6.5], "RPBE": [0.71, 0.96, 3.5, 5.2, 6.4], "bonds_at_the_saddle": "C–C 2.02 Å", "log10_prefactor": 13.6}, {"step": "CHCHCHCHCCHC* → CCHCHCHCCHC* + H*", "times": "2", "rev-vdW-DF2": [-0.1, 0.5, 8.9, 9.7, 10.3], "r²SCAN+rVV10": [-0.09, 0.49, 8.9, 9.7, 10.3], "optB88-vdW": [-0.1, 0.52, 8.6, 9.5, 10.1], "RPBE": [-0.09, 0.53, 8.5, 9.4, 10.0], "bonds_at_the_saddle": "C–H 1.70 Å", "log10_prefactor": 14.1}, {"step": "CCHCHCHCCHC* → CCHCHCHC* + CHC*", "times": "2", "rev-vdW-DF2": [-0.25, 0.89, 4.8, 6.4, 7.5], "r²SCAN+rVV10": [-0.1, 1.02, 3.4, 5.2, 6.5], "optB88-vdW": [-0.3, 0.86, 5.1, 6.7, 7.7], "RPBE": [-0.55, 0.64, 7.4, 8.5, 9.3], "bonds_at_the_saddle": "C–C 1.98 Å", "log10_prefactor": 14.2}, {"step": "CCHCHCHC* → CCHCCHC* + H*", "times": "24", "rev-vdW-DF2": [0.67, 1.23, 1.3, 3.4, 4.8], "r²SCAN+rVV10": [0.57, 1.12, 2.5, 4.3, 5.6], "optB88-vdW": [0.84, 1.42, -0.7, 1.6, 3.3], "RPBE": [1.11, 1.68, -3.4, -0.6, 1.4], "bonds_at_the_saddle": "C–H 1.69 Å", "log10_prefactor": 14.2}, {"step": "CCHCCHC* → CCHC* + CHC*", "times": "7/2", "rev-vdW-DF2": [0.48, 1.47, -1.6, 1.1, 3.0], "r²SCAN+rVV10": [0.52, 1.54, -2.3, 0.5, 2.5], "optB88-vdW": [0.52, 1.48, -1.6, 1.1, 2.9], "RPBE": [0.51, 1.53, -2.2, 0.6, 2.6], "bonds_at_the_saddle": "C–C 2.15 Å", "log10_prefactor": 14.0}, {"step": "CCHC* → CHC* + C*", "times": "7/2", "rev-vdW-DF2": [0.23, 1.26, 0.3, 2.6, 4.2], "r²SCAN+rVV10": [0.21, 1.19, 1.1, 3.3, 4.8], "optB88-vdW": [0.25, 1.28, 0.1, 2.5, 4.1], "RPBE": [0.34, 1.33, -0.3, 2.1, 3.8], "bonds_at_the_saddle": "C–C 2.03 Å", "log10_prefactor": 13.8}, {"step": "2 C* → C2*", "times": "7/4", "rev-vdW-DF2": [-0.36, 1.11, 1.7, 3.7, 5.2], "r²SCAN+rVV10": [-0.66, 1.13, 1.5, 3.5, 5.0], "optB88-vdW": [-0.37, 1.12, 1.6, 3.6, 5.1], "RPBE": [-0.51, 1.05, 2.4, 4.3, 5.6], "bonds_at_the_saddle": "C–C 2.00 Å", "log10_prefactor": 13.5}, {"step": "C2* + H* → CHC*", "times": "7/4", "rev-vdW-DF2": [-0.51, 0.79, 5.5, 6.9, 7.9], "r²SCAN+rVV10": [-0.42, 0.86, 4.7, 6.3, 7.4], "optB88-vdW": [-0.53, 0.82, 5.1, 6.6, 7.6], "RPBE": [-0.57, 0.78, 5.6, 7.0, 7.9], "bonds_at_the_saddle": "C–H 1.46 Å", "log10_prefactor": 13.8}, {"step": "CHC* + H* → C2H2*", "times": "43/4", "rev-vdW-DF2": [-0.31, 0.82, 5.1, 6.6, 7.7], "r²SCAN+rVV10": [-0.29, 0.84, 4.9, 6.5, 7.6], "optB88-vdW": [-0.34, 0.83, 4.9, 6.5, 7.6], "RPBE": [-0.39, 0.85, 4.8, 6.3, 7.5], "bonds_at_the_saddle": "C–H 1.77 Å", "log10_prefactor": 13.8}, {"step": "C2H2* + H* → CH2CH*", "times": "43/4", "rev-vdW-DF2": [0.68, 0.93, 3.0, 4.7, 6.0], "r²SCAN+rVV10": [0.66, 0.91, 3.1, 4.8, 6.0], "optB88-vdW": [0.59, 0.93, 3.0, 4.7, 6.0], "RPBE": [0.53, 0.88, 3.4, 5.1, 6.3], "bonds_at_the_saddle": "C–H 1.27 Å", "log10_prefactor": 12.9}, {"step": "CH2CH* + H* → C2H4*", "times": "43/4", "rev-vdW-DF2": [-0.02, 0.58, 7.2, 8.3, 9.1], "r²SCAN+rVV10": [-0.04, 0.58, 7.2, 8.4, 9.1], "optB88-vdW": [-0.08, 0.58, 7.1, 8.3, 9.1], "RPBE": [-0.13, 0.57, 7.3, 8.4, 9.2], "bonds_at_the_saddle": "C–H 1.75 Å", "log10_prefactor": 13.4}, {"step": "C2H4* → C2H4(g)", "times": "43/4", "rev-vdW-DF2": [1.1, 1.1, 5.0, 7.0, 8.3], "r²SCAN+rVV10": [1.29, 1.29, 3.0, 5.3, 6.9], "optB88-vdW": [1.01, 1.01, 5.9, 7.8, 9.0], "RPBE": [0.24, 0.24, 13.0, 13.1, 13.1], "log10_prefactor": 16.7}, {"step": "Ni* → Ni(s)", "reaction_energy_eV": {"rev-vdW-DF2": -1.17, "r²SCAN+rVV10": -1.26, "optB88-vdW": -1.11, "RPBE": -1.05}}]}, {"dose": "(CH3)3CNH2", "sum": "5/2 (CH3)3CNH2(g) + 41/2 CCHCCHC* → 22 CCHCHCHC* + 5/2 HCN(g)", "steps": [{"step": "(CH3)3CNH2(g) → (CH3)3CNH2*", "times": "5/2", "rev-vdW-DF2": [-1.24, 0.0, 5.0, 4.9, 4.9], "r²SCAN+rVV10": [-1.36, 0.0, 5.0, 4.9, 4.9], "optB88-vdW": [-1.33, 0.0, 5.0, 4.9, 4.9], "RPBE": [-0.2, 0.0, 2.1, 2.0, 1.9]}, {"step": "(CH3)3CNH2* → CH3C(CH2)(CH3)NH2* + H*", "times": "5/2", "rev-vdW-DF2": [0.15, 0.78, 5.6, 6.7, 7.6], "r²SCAN+rVV10": [0.03, 0.8, 5.4, 6.6, 7.5], "optB88-vdW": [0.28, 0.89, 4.5, 5.8, 6.8], "RPBE": [0.58, 1.09, 2.3, 4.0, 5.3], "bonds_at_the_saddle": "C–H 1.57 Å", "log10_prefactor": 13.6}, {"step": "CH3C(CH2)(CH3)NH2* → CH3C(CH)(CH3)NH2* + H*", "times": "5/2", "rev-vdW-DF2": [-0.29, 0.4, 10.1, 10.6, 11.0], "r²SCAN+rVV10": [-0.21, 0.48, 9.1, 9.9, 10.4], "optB88-vdW": [-0.21, 0.47, 9.3, 10.0, 10.5], "RPBE": [-0.15, 0.5, 9.0, 9.8, 10.3], "bonds_at_the_saddle": "C–H 1.59 Å", "log10_prefactor": 14.1}, {"step": "CH3C(CH)(CH3)NH2* → CH3C(C)(CH3)NH2* + H*", "times": "5/2", "rev-vdW-DF2": [-0.27, 10.1, 10.6, 11.0], "r²SCAN+rVV10": [-0.18, 0.47, 9.1, 9.8, 10.3], "optB88-vdW": [-0.25, 0.4, 9.8, 10.4, 10.8], "RPBE": [-0.22, 0.43, 9.5, 10.1, 10.6], "bonds_at_the_saddle": "C–H 1.72 Å", "log10_prefactor": 13.9}, {"step": "CH3C(C)(CH3)NH2* → CH3C(C)CH3* + NH2*", "times": "5/2", "rev-vdW-DF2": [-0.17, 1.05, 3.0, 4.9, 6.2], "r²SCAN+rVV10": [-0.26, 1.13, 2.3, 4.2, 5.6], "optB88-vdW": [-0.18, 1.06, 2.9, 4.8, 6.1], "RPBE": [-0.16, 1.15, 2.0, 4.0, 5.4], "bonds_at_the_saddle": "C–N 2.04 Å", "log10_prefactor": 14.1}, {"step": "CH3C(C)CH3* → CH3C(C)CH2* + H*", "times": "5/2", "rev-vdW-DF2": [0.1, 0.8, 5.5, 6.7, 7.6], "r²SCAN+rVV10": [0.03, 0.86, 4.8, 6.1, 7.1], "optB88-vdW": [0.25, 0.91, 4.3, 5.7, 6.7], "RPBE": [0.45, 1.05, 2.8, 4.5, 5.7], "bonds_at_the_saddle": "C–H 1.54 Å", "log10_prefactor": 13.7}, {"step": "CH3C(C)CH2* → CH3C(C)CH* + H*", "times": "5/2", "rev-vdW-DF2": [-0.08, 0.51, 9.0, 9.7, 10.3], "r²SCAN+rVV10": [0.01, 0.57, 8.3, 9.2, 9.8], "optB88-vdW": [-0.05, 0.56, 8.4, 9.3, 9.9], "RPBE": [-0.03, 0.56, 8.4, 9.3, 9.9], "bonds_at_the_saddle": "C–H 1.70 Å", "log10_prefactor": 14.2}, {"step": "CH3C(C)CH* → CH3C(C)C* + H*", "times": "5/2", "rev-vdW-DF2": [0.1, 0.75, 6.3, 7.5, 8.4], "r²SCAN+rVV10": [0.1, 0.79, 5.8, 7.1, 8.1], "optB88-vdW": [0.15, 0.8, 5.7, 7.0, 8.0], "RPBE": [0.17, 0.84, 5.3, 6.7, 7.7], "bonds_at_the_saddle": "C–H 1.79 Å", "log10_prefactor": 14.1}, {"step": "CH3C(C)C* → CH2C(C)C* + H*", "times": "5/2", "rev-vdW-DF2": [0.69, 1.32, 0.1, 2.3, 3.9], "r²SCAN+rVV10": [0.79, 1.41, -0.8, 1.5, 3.2], "optB88-vdW": [0.71, 1.41, -0.8, 1.5, 3.2], "RPBE": [0.7, 1.55, -2.4, 0.3, 2.1], "bonds_at_the_saddle": "C–H 1.55 Å", "log10_prefactor": 13.9}, {"step": "CH2C(C)C* → CHC(C)C* + H*", "times": "5/2", "rev-vdW-DF2": [0.4, 0.95, 4.1, 5.6, 6.7], "r²SCAN+rVV10": [0.41, 0.97, 3.9, 5.4, 6.5], "optB88-vdW": [0.53, 1.09, 2.6, 4.3, 5.6], "RPBE": [0.8, 1.36, -0.3, 2.0, 3.6], "bonds_at_the_saddle": "C–H 1.80 Å", "log10_prefactor": 13.9}, {"step": "CHC(C)C* → CCC* + CH*", "times": "5/2", "rev-vdW-DF2": [-0.46, 0.53, 8.1, 9.0, 9.7], "r²SCAN+rVV10": [-0.54, 0.35, 10.0, 10.6, 11.1], "optB88-vdW": [-0.49, 0.57, 7.6, 8.7, 9.4], "RPBE": [-0.44, 0.59, 7.4, 8.5, 9.3], "bonds_at_the_saddle": "C–C 1.94 Å", "log10_prefactor": 13.7}, {"step": "CCC* → C2* + C*", "times": "5/2", "rev-vdW-DF2": [0.28, 1.41, -1.9, 0.7, 2.5], "r²SCAN+rVV10": [0.24, 1.55, -3.4, -0.5, 1.4], "optB88-vdW": [0.3, 1.46, -2.4, 0.2, 2.1], "RPBE": [0.34, 1.58, -3.7, -0.8, 1.2], "bonds_at_the_saddle": "C–C 1.69 Å", "log10_prefactor": 13.1}, {"step": "NH2* → NH* + H*", "times": "5/2", "rev-vdW-DF2": [0.74, 7.2, 8.2, 9.0], "r²SCAN+rVV10": [-0.31, 0.8, 6.5, 7.7, 8.5], "optB88-vdW": [-0.32, 0.82, 6.3, 7.5, 8.3], "RPBE": [-0.23, 0.87, 5.7, 7.0, 8.0], "bonds_at_the_saddle": "N–H 1.36 Å", "log10_prefactor": 14.7}, {"step": "CH* → C* + H*", "times": "5/2", "rev-vdW-DF2": [0.43, 1.3, 0.7, 3.0, 4.5], "r²SCAN+rVV10": [0.42, 1.27, 1.0, 3.2, 4.7], "optB88-vdW": [0.48, 1.36, 0.1, 2.5, 4.1], "RPBE": [0.58, 1.43, -0.7, 1.8, 3.5], "bonds_at_the_saddle": "C–H 1.73 Å", "log10_prefactor": 14.4}, {"step": "NH* → H* + N*", "times": "5/2", "rev-vdW-DF2": [0.29, 1.37, 0.8, 3.1, 4.7], "r²SCAN+rVV10": [0.36, 1.47, -0.3, 2.2, 3.9], "optB88-vdW": [0.32, 1.43, 0.2, 2.6, 4.3], "RPBE": [0.35, 1.4, 0.5, 2.8, 4.4], "bonds_at_the_saddle": "N–H 1.39 Å", "log10_prefactor": 15.1}, {"step": "2 C* → C2*", "times": "1/2", "values": "as above"}, {"step": "C2* + H* → CHC*", "times": "3", "values": "as above"}, {"step": "CHC* + C* → CCHC*", "times": "3/2", "rev-vdW-DF2": [-0.23, 1.04, 2.1, 4.0, 5.4], "r²SCAN+rVV10": [-0.21, 0.98, 2.7, 4.5, 5.8], "optB88-vdW": [-0.25, 1.03, 2.1, 4.1, 5.4], "RPBE": [-0.34, 0.99, 2.5, 4.4, 5.7], "bonds_at_the_saddle": "C–C 2.03 Å", "log10_prefactor": 13.1}, {"step": "CCHC* + CHC* → CCHCCHC*", "times": "3/2", "rev-vdW-DF2": [-0.48, 0.99, 2.5, 4.4, 5.7], "r²SCAN+rVV10": [-0.52, 1.02, 2.3, 4.2, 5.5], "optB88-vdW": [-0.52, 0.96, 2.9, 4.7, 6.0], "RPBE": [-0.51, 1.02, 2.2, 4.1, 5.5], "bonds_at_the_saddle": "C–C 2.15 Å", "log10_prefactor": 13.1}, {"step": "CCHCCHC* + H* → CCHCHCHC*", "times": "22", "rev-vdW-DF2": [-0.67, 0.56, 7.3, 8.4, 9.1], "r²SCAN+rVV10": [-0.57, 0.55, 7.4, 8.4, 9.2], "optB88-vdW": [-0.84, 0.58, 7.1, 8.2, 8.9], "RPBE": [-1.11, 0.56, 7.3, 8.3, 9.1], "bonds_at_the_saddle": "C–H 1.69 Å", "log10_prefactor": 13.3}, {"step": "C* + N* → CN*", "times": "5/2", "rev-vdW-DF2": [-0.42, 1.44, -1.7, 1.0, 2.8], "r²SCAN+rVV10": [-0.78, 1.46, -1.9, 0.7, 2.6], "optB88-vdW": [-0.45, 1.45, -1.8, 0.9, 2.7], "RPBE": [-0.55, 1.4, -1.2, 1.3, 3.1], "bonds_at_the_saddle": "C–N 1.88 Å", "log10_prefactor": 13.6}, {"step": "CN* + H* → HCN*", "times": "5/2", "rev-vdW-DF2": [-0.07, 1.0, 3.3, 5.2, 6.5], "r²SCAN+rVV10": [0.06, 1.1, 2.3, 4.3, 5.7], "optB88-vdW": [-0.07, 1.02, 3.1, 5.0, 6.3], "RPBE": [-0.09, 1.0, 3.3, 5.2, 6.5], "bonds_at_the_saddle": "C–H 1.66 Å", "log10_prefactor": 13.9}, {"step": "HCN* → HCN(g)", "times": "5/2", "rev-vdW-DF2": [1.7, 1.7, -0.9, 2.2, 4.3], "r²SCAN+rVV10": [1.92, 1.92, -3.2, 0.3, 2.7], "optB88-vdW": [1.55, 1.55, 0.7, 3.5, 5.4], "RPBE": [0.83, 0.83, 8.3, 9.8, 10.8], "log10_prefactor": 17.1}]}]}, "competing_reactions": {"fastest_steps_of_each_reactant_and_ligand": {"Ni(EtCp)2*": [{"step": "Ni(EtCp)2* → Ni(cyclo[C(CHCH3)CHCHCHCH])(EtCp)* + H*", "values": "as above"}, {"step": "Ni(EtCp)2* + H* → Ni(EtCp)* + EtCpH*", "note": "Its top isn't a converged saddle, but is held where a learned potential's was.", "rev-vdW-DF2": [-1.13, 9.0, 9.7, 10.2], "r²SCAN+rVV10": [-1.09, 0.27, 10.2, 10.7, 11.0], "optB88-vdW": [-1.18, 0.39, 8.9, 9.6, 10.1], "RPBE": [-0.79, 0.63, 6.4, 7.5, 8.3], "log10_prefactor": 13.1}, {"step": "Ni(EtCp)2* → Ni(EtCp)* + (EtCp)*", "note": "Its top isn't a converged saddle, but is held where a learned potential's was.", "rev-vdW-DF2": [-1.78, 0.51, 7.3, 8.1, 8.7], "r²SCAN+rVV10": [-1.74, 0.47, 7.8, 8.5, 9.0], "optB88-vdW": [-1.75, 0.6, 6.3, 7.3, 8.0], "RPBE": [-1.42, 1.02, 1.9, 3.7, 4.9], "log10_prefactor": 12.6}, {"step": "Ni(EtCp)2* → Ni(EtCp)2(g)", "rev-vdW-DF2": [2.01, 2.01, -2.1, 1.6, 4.1], "r²SCAN+rVV10": [1.93, 1.93, -1.3, 2.2, 4.7], "optB88-vdW": [2.01, 2.01, -2.2, 1.5, 4.1], "RPBE": [-0.13, 0.0, 13.0, 13.1, 13.1], "log10_prefactor": 19.2}], "(CH3)3CNH2*": [{"step": "(CH3)3CNH2* → (CH3)3CNH2(g)", "rev-vdW-DF2": [1.24, 1.24, 4.8, 7.0, 8.4], "r²SCAN+rVV10": [1.36, 1.36, 3.5, 5.9, 7.5], "optB88-vdW": [1.33, 1.33, 3.9, 6.2, 7.8], "RPBE": [0.2, 0.2, 13.0, 13.1, 13.1], "log10_prefactor": 17.8}, {"step": "(CH3)3CNH2* → CH3C(CH2)(CH3)NH2* + H*", "values": "as above"}], "(EtCp)*": [{"step": "(EtCp)* → cyclo[C(CHCH3)CHCHCHCH]* + H*", "values": "as above"}]}, "the_precursor_alone": {"about": "One dose and purge of the precursor on the clean face at 400 °C, in rev-vdW-DF2's simulation.", "gases_given_off_less_taken_up_per_nm2": {"H2(g)": 8.6, "Ni(EtCp)2(g)": -1.8}, "left_on_each_nm2": {"CCHCHCHC*": 4.9, "CCHCCHC*": 0.082}, "one_of_its_routes": "Ni(EtCp)2(g) → Ni(s) + 14/5 CCHCHCHC* + 24/5 H2(g)", "steps": [{"step": "Ni(EtCp)2(g) → Ni(EtCp)2*", "values": "as above"}, {"step": "Ni(EtCp)2* → Ni(cyclo[C(CHCH3)CHCHCHCH])(EtCp)* + H*", "values": "as above"}, {"step": "Ni(cyclo[C(CHCH3)CHCHCHCH])(EtCp)* → Ni(EtCp)* + cyclo[C(CHCH3)CHCHCHCH]*", "values": "as above"}, {"step": "Ni(EtCp)* → Ni* + (EtCp)*", "values": "as above"}, {"step": "(EtCp)* → cyclo[C(CHCH3)CHCHCHCH]* + H*", "values": "as above"}, {"step": "cyclo[C(CHCH3)CHCHCHCH]* → cyclo[C(CHCH2)CHCHCHCH]* + H*", "times": "2", "values": "as above"}, {"step": "cyclo[C(CHCH2)CHCHCHCH]* → cyclo[C(CHCH)CHCHCHCH]* + H*", "times": "2", "values": "as above"}, {"step": "cyclo[C(CHCH)CHCHCHCH]* → cyclo[C(CHC)CHCHCHCH]* + H*", "times": "2", "values": "as above"}, {"step": "cyclo[C(CHC)CHCHCHCH]* → CHCHCHCHCCHC*", "times": "2", "values": "as above"}, {"step": "CHCHCHCHCCHC* → CCHCHCHCCHC* + H*", "times": "2", "values": "as above"}, {"step": "CCHCHCHCCHC* → CCHCHCHC* + CHC*", "times": "2", "values": "as above"}, {"step": "CHC* → CH* + C*", "times": "2/5", "rev-vdW-DF2": [0.44, 1.3, -0.6, 1.7, 3.4], "r²SCAN+rVV10": [0.66, 1.51, -2.8, -0.1, 1.8], "optB88-vdW": [0.42, 1.31, -0.7, 1.6, 3.3], "RPBE": [0.5, 1.35, -1.1, 1.3, 3.1], "bonds_at_the_saddle": "C–C 1.96 Å", "log10_prefactor": 13.2}, {"step": "CH* → C* + H*", "times": "2/5", "values": "as above"}, {"step": "CHC* + C* → CCHC*", "times": "4/5", "values": "as above"}, {"step": "CCHC* + CHC* → CCHCCHC*", "times": "4/5", "values": "as above"}, {"step": "CCHCCHC* + H* → CCHCHCHC*", "times": "4/5", "values": "as above"}, {"step": "2 H* → H2*, with no saddle by assumption", "times": "24/5", "note": "Many starts of H2* fell apart as they relaxed on the learned potential PET-MAD, so the simulation lets it split and rejoin with no saddle, beside any path that has one. DFT didn't test that.", "reaction_energy_eV": {"rev-vdW-DF2": 0.82, "r²SCAN+rVV10": 0.85, "optB88-vdW": 0.79, "RPBE": 0.76}}, {"step": "H2* → H2(g)", "times": "24/5", "rev-vdW-DF2": [0.26, 0.26, 11.8, 12.2, 12.4], "r²SCAN+rVV10": [0.35, 0.35, 10.9, 11.4, 11.7], "optB88-vdW": [0.2, 0.2, 12.5, 12.7, 12.9], "RPBE": [0.0, 0.0, 13.0, 13.1, 13.1], "log10_prefactor": 14.4}, {"step": "Ni* → Ni(s)", "values": "as above"}]}, "by_thermodynamics": {"about": "Each reactant's most favourable overall reaction by itself or with the film, whatever its rate, among the calculated solids and this network's gases, by rev-vdW-DF2's free energy at 300 °C.", "Ni(EtCp)2": {"reaction": "Ni(EtCp)2(g) → Ni(s) + 19/2 C(s) + 9/2 CH4(g)", "electronic energy, and free energy at 200, 300 and 400 °C with each gas at 1 bar, in eV": {"rev-vdW-DF2": [-5.77, -7.82, -8.19, -8.54], "r²SCAN+rVV10": [-5.61, -7.66, -8.03, -8.39], "optB88-vdW": [-5.9, -7.95, -8.33, -8.68], "RPBE": [-4.84, -6.89, -7.26, -7.62]}, "agreement": "The functionals agree on the sign at 300 °C, where they differ by up to 1.07 eV, or 13% of its mean size."}, "(CH3)3CNH2": {"reaction": "(CH3)3CNH2(g) → 5/4 C(s) + 1/2 N2(g) + 11/4 CH4(g)", "electronic energy, and free energy at 200, 300 and 400 °C with each gas at 1 bar, in eV": {"rev-vdW-DF2": [-0.53, -2.19, -2.48, -2.77], "r²SCAN+rVV10": [-0.49, -2.15, -2.44, -2.73], "optB88-vdW": [-0.62, -2.29, -2.58, -2.87], "RPBE": [-0.92, -2.58, -2.88, -3.17]}, "agreement": "The functionals agree on the sign at 300 °C, where they differ by up to 0.44 eV, or 17% of its mean size."}}, "decomposition_in_the_gas": {"method": "Single points in Gaussian bases in our DFT code, on PBE0-D3(BJ) structures, for the single steps that a search with the learned potential OrbMol-v2 found likeliest. Saddles have transition-state theory's rates, and bonds that break without one a ceiling, from rejoining at every collision. The rates are for 10 Pa of the vapour in 100 Pa of N2, and are forward ones alone, so less is lost where the products rejoin. Surfaces, chains and routes of several steps aren't counted, and can be far faster. Against 5 measured rates of silanes' and aluminium alkyls' eliminations at high pressure, the rates were off by a mean factor of 18.1 in ωB97M-V, 19.8 in PBE0-D3(BJ) and 86.0 in r²SCAN-D4. As free-energy barriers, in ωB97M-V, 8 differences between them of over 0.2 eV (0.68 on average) were 29% off, and 100% had the right sign. So ωB97M-V missed our pass mark (tenfold, with differences under 50% off and 85% right in sign). No transition metal's rate was checked, nor the slowing at low pressure. These rates aren't in the simulation.", "Ni(EtCp)2": {"fastest_at_400_°C": "Ni(EtCp)2 → NiH(EtCp) + cyclo[C(CHCH3)CHCHCHCH]", "log10 of a ceiling on the calculated channels' forward rate per second at 200, 300 and 400 °C": {"ωB97M-V": [-12.8, -8.1, -4.6], "PBE0-D3(BJ)": [-11.4, -7.0, -3.7], "r²SCAN-D4": [-8.5, -4.0, -0.8], "ωB97M(2)": [-11.2, -6.0, -2.4]}}, "(CH3)3CNH2": {"fastest_at_400_°C": "(CH3)3CNH2 → CH3C(CH3)NH2 + CH3", "log10 of a ceiling on the calculated channels' forward rate per second at 200, 300 and 400 °C": {"ωB97M-V": [-17.9, -11.6, -7.0], "PBE0-D3(BJ)": [-16.1, -9.9, -5.6], "r²SCAN-D4": [-13.8, -7.9, -3.9], "ωB97M(2)": [-18.6, -12.3, -7.6], "CCSD(T)": [-18.3, -11.8, -7.1]}}}}, "simulated_growth": {"about": "Simulated every 25 °C. Growth is the metal's atoms a nm² in the last cycle, and counts from 0.15. It's unlimited, as in chemical vapour deposition, if it's over 30 or if a dose of the precursor by itself still deposits over a quarter as much after 200 to 1,900 s of it, on the shared steps, which lack any traps or routes that this cycle's add. That deposit may then still be changing, by tenfold or more. What one reactant deposits otherwise is named at about that share, and etching is a net loss of the metal. Such rates assume an endless supply of gas. Self-limited growth needn't be saturated, since the cycle may clear the residues that stop a reactant by itself. A window is where growth is self-limited, the metal's share of the deposit is within 9 at.% of the film's, the precursor doesn't go on depositing with its residues, and no foreign solid is named. One is named only if it's favoured at the end of every dose (in unlimited growth, of the precursor's), among the elements and the incomplete set of compounds, nearly all binary, that were calculated. The face also has to hold over one atom a nm² of each of its foreign elements, even if only in whole ligands, so a solid may be favoured within a window too. Of several, the one that gains most for each of its atoms is named, though another may be more stable. All four functionals put every checked deposition from a halide, a carbonyl or RuO4 too far uphill, by about half of its enthalpy's mean size, so a lack of growth, or etching, may be false even where they agree.", "doubt": "The precursor's carbon has no sink in the model's main runs, so any that stays shuts the face, and limits the growth by assumption. A lack of deposition by the precursor alone, or a window's upper end, is therefore no sign that it's stable. In the other limit, if its carbon can also become graphite with no barrier, which may be too easy, the precursor alone first goes on depositing at 350 °C in rev-vdW-DF2. Only bare C atoms and chains become graphite, so any other fragments can jam the face, and delay that by over 100 K.", "rev-vdW-DF2": {"outcomes": {"50 to 650 °C": "no growth of Ni, with solid C favoured"}, "°C": [100, 150, 200, 250, 300, 350, 400], "Ni in a cycle": [0, 0, 0, 0, 0, 0, 0], "Ni from the precursor alone, with no sink for its carbon": [0, 0, 0, 0, 0, 0, 0], "Ni from the precursor alone, if its residues can form solids, and its carbon graphite, with no barrier": [0, 0, 0, 0, 0, 2.5, 3.4], "C left in broken ligands by its first dose": [21, 21, 20, 25, 25, 25, 25], "at_400_°C_where_the_cycles_give_no_growth": {"left_on_each_nm2": {"CCHCHCHC*": 3.5, "CCC*": 1.6}}}, "r²SCAN+rVV10": {"outcomes": {"50 to 650 °C": "no growth of Ni, with solid C favoured"}, "°C": [100, 150, 200, 250, 300, 350, 400], "Ni in a cycle": [0, 0, 0, 0, 0, 0, 0], "Ni from the precursor alone, with no sink for its carbon": [0, 0, 0, 0, 0, 0, 0], "Ni from the precursor alone, if its residues can form solids, and its carbon graphite, with no barrier": [0, 0, 0, 0, 0, 2.5, 4.6], "C left in broken ligands by its first dose": [21, 21, 21, 25, 25, 25, 24], "at_400_°C_where_the_cycles_give_no_growth": {"left_on_each_nm2": {"CCHCHCHC*": 4.3, "CCC*": 0.76}}}, "optB88-vdW": {"outcomes": {"50 to 650 °C": "no growth of Ni, with solid C favoured"}, "°C": [100, 150, 200, 250, 300, 350, 400], "Ni in a cycle": [0, 0, 0, 0, 0, 0, 0], "Ni from the precursor alone, with no sink for its carbon": [0, 0, 0, 0, 0, 0, 0], "Ni from the precursor alone, if its residues can form solids, and its carbon graphite, with no barrier": [0, 0, 0, 0, 0, 2.5, 2.8], "C left in broken ligands by its first dose": [21, 20, 19, 25, 25, 25, 25], "at_400_°C_where_the_cycles_give_no_growth": {"left_on_each_nm2": {"CCHCHCHC*": 3.6, "CCC*": 1.5}}}, "RPBE": {"outcomes": {"50 to 575 °C": "no growth of Ni", "600 to 650 °C": "no growth of Ni, with solid C favoured"}, "°C": [100, 150, 200, 250, 300, 350, 400], "Ni in a cycle": [0, 0, 0, 0, 0, 0, 0], "Ni from the precursor alone, with no sink for its carbon": [0, 0, 0, 0, 0, 0, 0], "Ni from the precursor alone, if its residues can form solids, and its carbon graphite, with no barrier": [0, 0, 0, 0, 0, 0, 0], "C left in broken ligands by its first dose": [0, 0, 0, 0, 0, 0, 0], "at_400_°C_where_the_cycles_give_no_growth": {"left_on_each_nm2": {}, "most_limiting_step": "Ni(EtCp)2* → Ni(cyclo[C(CHCH3)CHCHCHCH])(EtCp)* + H*, in the dose and purge of Ni(EtCp)2. Its barrier on the bare face is 0.79 eV. Made ten times faster both ways, it raises the growth a few cycles later from 1.4e-07 to 1.4e-06, the most of 28 tried that pile up no residue. Over the last 20 of 200 more cycles the mean growth is 1.4e-06 with that haste, and 1.4e-07 without."}}, "rev-vdW-DF2, if every adsorbate crowds every other": {"50 to 650 °C": "no growth of Ni, with solid C favoured"}}, "one_simulated_cycle": {"about": "Cycle 100 of rev-vdW-DF2's simulation at 400 °C, on each nm². Only the largest amounts are given.", "doses": [{"dose": "Ni(EtCp)2", "gases_given_off_less_taken_up": {}, "left_after_its_purge": {"CCHCHCHC*": 3.5, "CCC*": 1.6}}, {"dose": "(CH3)3CNH2", "gases_given_off_less_taken_up": {}, "left_after_its_purge": {"CCHCHCHC*": 3.5, "CCC*": 1.6}}]}, "simulated_window_up_to_400_°C": {"rev-vdW-DF2": "none", "r²SCAN+rVV10": "none", "optB88-vdW": "none", "RPBE": "none", "agreement": "No functional has one.", "rev-vdW-DF2, if every adsorbate crowds every other": "none"}}